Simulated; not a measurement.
{"formula": "(NH4)2NaGaF6", "space_group": "Fm-3m", "property": "Seebeck coefficient against doping and temperature", "of": {"carriers": "holes"}, "method": {"name": "Boltzmann equation at a constant relaxation time, on r²SCAN's bands with spin–orbit coupling", "program": "The DFT code and BoltzTraP2 26.3.1", "known_error": "In our only tests with gaps over 1 eV in r²SCAN, on three oxides and TiCoSb, whose gaps reach 2.2 eV, it fell short of all 14 measured coefficients, typically by a third."}, "notes": ["BoltzTraP2 interpolated the bands from 32 k-points that symmetry leaves distinct, and misses further points near the edges by about 1 meV.", "Each mass is that of one parabolic band with as many holes and the same conductivity or Seebeck coefficient.", "While one sign of carrier conducts, the coefficient depends on how the relaxation time changes with energy, and not on its length. The second set of values has scattering in proportion to the density of states, which in doped crystals missed measurements by more, nearly always falling short, and sometimes had the wrong sign.", "Doping only moves the Fermi level in the static crystal's bands, which is crude at 10²¹ per cm³. Phonon drag and polarons are left out, and whether the crystal can be so doped or so heated isn't calculated.", "The remaining notes are on the crystal's structure and ground state.", "The gap in r²SCAN is typically 20 to 30% too narrow, by our tests."], "caution": "Some of these results are doubtful; see the notes after them.", "values": {"net_doping_per_cm3": [1e+18, 1e+19, 1e+20, 1e+21], "seebeck_coefficient_microvolt_per_K": {"300 K": [839, 640, 442, 244], "600 K": [892, 694, 495, 296], "900 K": [916, 718, 520, 321]}, "seebeck_coefficient_with_scattering_by_density_of_states_microvolt_per_K": {"300 K": [802, 604, 406, 213], "600 K": [881, 683, 485, 288], "900 K": [917, 718, 520, 322]}, "conductivity_over_relaxation_time_1e18_per_ohm_m_s": {"300 K": [0.0035, 0.035, 0.35, 3.3], "600 K": [0.0024, 0.024, 0.23, 2.3], "900 K": [0.0018, 0.018, 0.18, 1.8]}, "fermi_level_below_the_valence_band_top_eV": {"300 K": [-0.2, -0.14, -0.08, -0.01], "600 K": [-0.44, -0.33, -0.21, -0.08], "900 K": [-0.71, -0.53, -0.35, -0.17]}, "conductivity_mass_in_electron_masses": {"300 K": [8.1, 8.1, 8.1, 8.4], "600 K": [12, 12, 12, 12], "900 K": [16, 16, 16, 16]}, "seebeck_mass_in_electron_masses": {"300 K": [14, 14, 14, 14], "600 K": [11, 11, 11, 11], "900 K": [8.8, 8.8, 8.8, 8.6]}, "highest_power_factor_over_relaxation_time_1e10_W_per_m_K2_s": {"300 K": 20, "600 K": 20, "900 K": 18}, "doping_at_that_power_factor_per_cm3": {"300 K": 1e+21, "600 K": 1e+21, "900 K": 1e+21}, "seebeck_coefficient_at_that_power_factor_microvolt_per_K": {"300 K": 244, "600 K": 296, "900 K": 321}, "gap_of_these_bands_eV": 6.96}, "structure": {"cell": {"a": 8.467}, "sites": [["Na", "4a", 0, 0, 0], ["Ga", "4b", 0.5, 0.5, 0.5], ["N", "8c", 0.25, 0.25, 0.25], ["H", "32f", 0.3195, 0.3195, 0.3195], ["F", "24e", 0.2762, 0, 0]], "relaxed_in": "r²SCAN", "starting_structure": "a calculated one from the Materials Project"}, "ground_state": {"method": "r²SCAN", "program": "dft", "energy_above_hull_meV_per_atom": 0, "magnetic_order": "none"}, "notes_on_the_results": {"notes": ["The holes are so heavy that they may hop rather than move in bands, which the calculation assumes.", "The bands have a gap of 6.96 eV, against a gap of 6.97 eV without spin–orbit coupling.", "Within 0.3 eV of their top, the valence bands have maxima at Γ (one valley, shared by 2 bands), at Γ (one valley, 0.03 eV lower) and at Γ (one valley, shared by 2 bands, 0.30 eV lower).", "The highest power factor is sought among the dopings of 10¹⁷ to 10²¹ per cm³ that give the coefficient the carriers' own sign, and leave the Fermi level within 0.5 eV of the gap. At 300, 600 and 900 K it is still rising at one of those limits."]}, "run_times": {"this_property": ["r²SCAN+SOC single point with band energies, 2 runs (18 atoms, 4×4×4 k-mesh): 7 s (bands at 20 k-points) and 10 s (bands at 38 k-points) on 16 vCPUs (AMD EPYC).", "r²SCAN+SOC single point with band energies (18 atoms, 4×4×4 k-mesh, bands at 2 k-points): 9 s on 4 vCPUs (AMD EPYC).", "BoltzTraP2, band interpolation and Boltzmann transport (18 atoms, 15 bands, 32 irreducible k-points): 8 s on 4 vCPUs (Intel Xeon).", "BoltzTraP2, band interpolation and search for valleys (18 atoms, 15 bands, 32 irreducible k-points): 3 s on 4 vCPUs (Intel Xeon).", "Together these used 5.9 vCPU-minutes."]}}